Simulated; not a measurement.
{"formula": "PuTe", "space_group": "Fm-3m", "property": "orbital make-up of the electronic states", "method": {"name": "r²SCAN+rVV10, with Löwdin's projections of the states", "program": "our DFT code", "known_error": "In our tests on 61 crystals, our DFT code and VASP agreed within 0.05 eV on a centre and 1 point on a share nine times in ten, but another choice of orbitals often changes a share by 10 to 60% of itself, and typically moves a centre by 0.1 eV, or by 0.3 for an early metal's d and 0.7 for a metal's p."}, "notes": ["Our DFT code projects the states on free atoms' orbitals, made orthogonal by Löwdin's method, and our own script averages over energy, so counts and shares are approximate.", "A shell's centre is the mean energy of the middle 80% of its filled states, over all its element's atoms, and its marks are the means around their 10% and 90% points. Its count includes its share of the bonds, so a formally empty shell has one too.", "Energies are from the Fermi level, and states are counted down to −12 eV, or −17 for Pu 6d, Te 5s and Te 5p. A shell may have gaps between its marks, so its centre is a mean and needn't be a level. Weight in a distant band can pull a mark far out, and the centre too.", "In reality the 5f states of Pu are much changed by spin–orbit coupling and by correlation, which are left out, so their figures are only a rough guide.", "Densities of states are of both spins, and are converged to about 5%, except beside narrow peaks and in dips. Those at the Fermi level are averaged over about 0.1 eV, so beside a steep edge they take in its tail.", "The rest of the states lies in shells that aren't named, such as most elements' outer s, or in no orbital, as between the atoms. Most metals' empty p shells aren't projected on, so their neighbours' counts and shares take in part of that weight.", "The d shell of Pu is wide enough to take in part of the neighbours' states, so its weight in the filled states and at the Fermi level can be too high.", "These states are calculated without spin–orbit coupling, which would split Te 5p.", "The remaining notes are on the crystal's structure and ground state.", "A partly filled 5f shell has several states in r²SCAN, and a calculation can end in one that is up to 0.1 eV per atom above the lowest, with another gap and another ranking of the magnetic orders. In our tests, r²SCAN's volumes for metals with moments on plutonium ran from 6% too small to 10% too large.", "The ground state's moments on plutonium are the spins alone, without the orbital moments that spin–orbit coupling brings. The real moments on plutonium, and their order, may be quite different, and in many such metals they vanish.", "DFT can miss strong correlation in the 5f bands of plutonium, so the real states at the Fermi level may be quite different.", "r²SCAN+rVV10 can give a metal moments that are too large, or that the real one lacks, and can choose the wrong order."], "caution": "The crystal's structure or ground state is in some doubt; see the notes after the results.", "structure": {"cell": {"a": 6.293}, "sites": [["Pu", "4a", 0, 0, 0], ["Te", "4b", 0.5, 0.5, 0.5]], "relaxed_in": "r²SCAN+rVV10", "starting_structure": "a measured one from the Crystallography Open Database"}, "values": {"filled_shells": {"Pu 6d": {"electrons_per_atom": 2.2, "centre_eV": null, "lower_mark_eV": null, "upper_mark_eV": -0.4}, "Pu 5f": {"electrons_per_atom": 5.6, "centre_eV": -0.85, "lower_mark_eV": -1.7, "upper_mark_eV": -0.3}, "Te 5s": {"electrons_per_atom": 1.5, "centre_eV": -12.04, "lower_mark_eV": -12.4, "upper_mark_eV": -11.6}, "Te 5p": {"electrons_per_atom": 4.1, "centre_eV": -3.77, "lower_mark_eV": -5.0, "upper_mark_eV": -3.0}}, "states_at_the_fermi_level_per_eV_per_atom": 1.08, "mean_states_per_eV_per_atom_in_ranges_from_the_fermi_level": {"−1.5 to 0 eV": 2.0, "−0.3 to 0 eV": 1.03, "0 to 0.3 eV": 1.07, "0 to 1.5 eV": 0.84}, "shares_at_the_fermi_level_percent": {"Pu 5f": 79, "Pu 6d": 14, "Te 5p": 6, "the rest": 1}, "states_at_the_fermi_level_per_eV_per_atom_of_its_element": {"Pu 6d": 0.3, "Pu 5f": 1.71, "Te 5s": 0.003, "Te 5p": 0.13}}, "ground_state": {"method": "r²SCAN+rVV10", "program": "our DFT code", "energy_above_hull_meV_per_atom": 0, "magnetic_order": "antiferromagnetic"}, "notes_on_the_results": {"notes": ["Part of Pu 6d lies far down, among the s bands, which pull its lower mark down to −11.4 eV, and can pull its centre too, which comes out at −3.94 eV, so neither is given as a value.", "Within 1.5 eV of the Fermi level the density of states, per eV and atom and averaged over about 0.1 eV, is highest (5.02) at −1.05 eV. It stays above half of that from −1.18 to −0.93 eV. Unaveraged, it is under 0.002, as in a gap or a very light band, from about −2.43 to −1.43 eV.", "The remaining notes are on the crystal's structure and ground state.", "Its volume ends 7% larger than in the measured structure from which it began, which is beyond the usual error.", "A distortion to a lower symmetry strains the crystal by up to 2.8%, which is averaged out in the structure that is given."]}, "run_times": {"this_property": ["Our DFT code, r²SCAN+rVV10 single point with density of states (4 atoms, 10×10×10 k-mesh, 18×18×18 k-mesh for the density of states, spin-polarised): 67 s on 16 vCPUs (AMD EPYC)."]}}